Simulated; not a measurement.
{"formula": "HfRh2Pt8", "space_group": "C2/m", "property": "Bader charges", "method": {"name": "r²SCAN, with Bader's analysis of the density", "program": "our DFT code", "known_error": "In our tests on over 100 crystals, our DFT code's and VASP's mean charges of an element differed by 0.01 e in the median, and by about 0.3 e at most, in perchlorates, where our DFT code's match a calculation with all the electrons."}, "notes": ["Sites are numbered by element in the order of the structure's list, and are given only where an element's atoms differ by 0.05 e or more.", "A Bader charge is not an oxidation state: in a salt it's usually smaller, and in an alloy it also counts how the atoms share the space.", "Our own script averages the atoms' charges, and gives any maximum of the density on a bond between two like atoms of a non-metal or metalloid to those atoms.", "Electrons between the atoms, as in an electride, count as an atom's unless the density has a maximum there.", "The values leave out spin–orbit coupling.", "The remaining notes are on the crystal's structure and ground state.", "The magnetic orders were compared without spin–orbit coupling, which is strong on Rh, and can change which is lowest."], "caution": "The crystal's structure or ground state is in some doubt; see the notes after the results.", "values": {"mean_charges_e": {"Hf": 2.0, "Rh": 0.22, "Pt": -0.3}, "charges_of_unlike_sites_e": {"Pt1": -0.25, "Pt2": -0.26, "Pt3": -0.36, "Pt4": -0.35}, "mean_basin_volumes_Å3": {"Hf": 10.9, "Rh": 13.9, "Pt": 16.3}}, "structure": {"cell": {"a": 14.238, "b": 3.931, "c": 6.27, "beta": 105.42}, "sites": [["Hf", "2a", 0, 0, 0], ["Rh", "4i", 0.2766, 0, 0.3714], ["Pt", "4i", 0.0938, 0, 0.4468], ["Pt", "4i", 0.1834, 0, 0.9148], ["Pt", "4i", 0.3641, 0, 0.8161], ["Pt", "4i", 0.4528, 0, 0.2742]], "relaxed_in": "r²SCAN", "starting_structure": "a calculated one from the Alexandria database"}, "ground_state": {"method": "r²SCAN", "program": "our DFT code", "energy_above_hull_meV_per_atom": 41, "magnetic_order": "ferromagnetic"}, "notes_on_the_results": {"notes": ["The remaining notes are on the crystal's structure and ground state.", "DFT often gives a metal weak moments that the real one lacks, so this one's may not be real."]}, "run_times": {"this_property": ["Our DFT code, r²SCAN single point with Bader charges (11 atoms, 588 k-points, spin-polarised): 95 s on 16 vCPUs (Intel Xeon)."]}}